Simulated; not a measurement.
{"formula": "La3Se4", "space_group": "I-43d", "property": "sound speeds, the Debye temperature, and rough estimates of the thermal conductivity", "method": {"name": "Christoffel's equation for sound, starting from the crystal as relaxed in BEEF-vdW", "program": "VASP 6.6.1", "run_in": "BEEF-vdW", "by_quantity": ["Debye temperature, longitudinal speed of sound, transverse speed of sound: BEEF-vdW, from the elastic constants"], "in_general": "The elastic constants, from strained cells in the ground state's own method, give the speeds and the Debye temperature. Cahill's model gives the conductivity of a glass, and Slack's formula a rough one for the crystal, with no scattering calculated and the anharmonicity guessed from Poisson's ratio. In our test on 51 measured crystals, with r²SCAN's elastic constants, Slack's was typically off by a factor of 2.6, either way. The ground state's own program gives the stresses. Our own scripts fit the elastic constants to them, and apply the published formulas.", "caveats": ["The ground state's runs didn't search the filling of the open d or f shell, so a state of lower energy, perhaps with a gap, may have been missed."]}, "caution": "Some of these results are doubtful; see the notes after them.", "structure": {"cell": {"a": 9.165}, "sites": [["La", "12a", 0.375, 0, 0.25], ["Se", "16c", 0.0739, 0.0739, 0.0739]], "relaxed_in": "BEEF-vdW", "starting_structure": "a measured one from the Crystallography Open Database"}, "values": {"longitudinal_sound_speed_of_a_polycrystal_in_km/s": 3.82, "shear_sound_speed_of_a_polycrystal_in_km/s": 1.99, "Debye_mean_of_the_sound_speeds_in_km/s": 2.22, "highest_sound_speed_in_any_direction_in_km/s": 3.92, "lowest_sound_speed_in_any_direction_in_km/s": 1.9, "acoustic_impedance_of_a_polycrystal_in_MRayl": 24.2, "Debye_temperature_from_the_elastic_constants_in_K": 219, "least_lattice_thermal_conductivity_at_300_K_by_Cahill's_model_in_W/(m_K)": 0.46, "lattice_thermal_conductivity_at_300_K_by_Slack's_formula_in_W/(m_K)": null}, "notes_on_the_results": {"notes": ["Sound, from the elastic constants by VASP's BEEF-vdW: in a polycrystal 3.82 km/s lengthwise and 1.99 in shear, from a bulk modulus of 59.2 GPa, a shear modulus of 24.9 GPa and a density of 6.32 g/cm³. Its acoustic impedance is 24.2 MRayl.", "The three waves' speeds in km/s are 3.92, 1.90 and 1.90 along a. Over all directions they range from 1.90 to 3.92.", "Debye temperature: 219 K, from a mean speed of 2.22 km/s, which is over the single crystal's directions and weights the slowest waves most.", "Cahill's model gives 0.46 W/(m K) at 300 K for the conductivity that its lattice would have as a glass, which is roughly the least that it could have.", "In BEEF-vdW it is a metal, whose electrons carry and scatter heat, so Slack's estimate is left out.", "A strain moves atoms by up to 0.07 Å, so a constant may depend on the strain's size."]}, "run_times": {"this_calculation": ["The learned potential PET-OMat, finite-difference Hessian to precondition DFT's relaxation, 3 runs (14 atoms): 7 to 8 s each on 4 vCPUs (Intel Xeon), summing to 22 s.", "VASP, BEEF-vdW relaxation in a fixed cell for the elastic constants, 3 runs (14 atoms, 8×8×8 k-mesh, spin-polarised): from 9.3 min (2 steps) to 69 min (4 steps) on 16 vCPUs (Intel Xeon), summing to 2.2 h.", "VASP, BEEF-vdW single point for the elastic constants (14 atoms, 8×8×8 k-mesh, spin-polarised): 8.5 min on 16 vCPUs (AMD EPYC).", "Together these used 38 vCPU-hours."]}}